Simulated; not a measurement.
{"formula": "Ba4Zn3Ge5", "space_group": "P-6m2", "property": "electric field gradients and quadrupole couplings", "method": {"name": "r²SCAN", "program": "dft", "known_error": "In our tests on 74 crystals, 83 quadrupole couplings of various elements lay typically 10% from the measured ones, and within 25% four times in five, though small ones can be far off."}, "notes": ["The gradients are for atoms at rest. Vzz is the tensor's principal value of largest size. A coupling is the size of eQVzz/h, for the isotope's tabulated quadrupole moment Q (Stone, IAEA, INDC(NDS)-0833, 2021). A site's number counts its element's sites in the structure's order."], "structure": {"cell": {"a": 4.429, "c": 19.649}, "sites": [["Ba", "2g", 0, 0, 0.1247], ["Ba", "2g", 0, 0, 0.3729], ["Zn", "1c", "1/3", "2/3", 0], ["Zn", "2i", "2/3", "1/3", 0.2502], ["Ge", "1d", "1/3", "2/3", 0.5], ["Ge", "1e", "2/3", "1/3", 0], ["Ge", "1f", "2/3", "1/3", 0.5], ["Ge", "2h", "1/3", "2/3", 0.2475]], "relaxed_in": "r²SCAN", "starting_structure": "a calculated one, made by putting other elements into a structure from the Materials Project or the Crystallography Open Database and relaxing it with the learned potential PET-OMat"}, "values": {"sites": {"Ba1": {"Vzz_1e21_V_per_m2": -5.08, "asymmetry": 0.0, "isotope": "137Ba", "quadrupole_coupling_size_MHz": 29.0, "highest_NQR_line_MHz": 14.5}, "Ba2": {"Vzz_1e21_V_per_m2": -3.36, "asymmetry": 0.0, "isotope": "137Ba", "quadrupole_coupling_size_MHz": 19.2, "highest_NQR_line_MHz": 9.6}, "Zn1": {"Vzz_1e21_V_per_m2": 10.9, "asymmetry": 0.0, "Vzz_axis": "along c", "isotope": "67Zn", "quadrupole_coupling_size_MHz": 32.2, "highest_NQR_line_MHz": 9.65}, "Zn2": {"Vzz_1e21_V_per_m2": 10.1, "asymmetry": 0.0, "Vzz_axis": "along c", "isotope": "67Zn", "quadrupole_coupling_size_MHz": 29.8, "highest_NQR_line_MHz": 8.95}, "Ge1": {"Vzz_1e21_V_per_m2": -9.0, "asymmetry": 0.0, "isotope": "73Ge", "quadrupole_coupling_size_MHz": 42.7, "highest_NQR_line_MHz": 7.11}, "Ge2": {"Vzz_1e21_V_per_m2": -4.29, "asymmetry": 0.0, "isotope": "73Ge", "quadrupole_coupling_size_MHz": 20.3, "highest_NQR_line_MHz": 3.39}, "Ge3": {"Vzz_1e21_V_per_m2": -9.72, "asymmetry": 0.0, "isotope": "73Ge", "quadrupole_coupling_size_MHz": 46.1, "highest_NQR_line_MHz": 7.68}, "Ge4": {"Vzz_1e21_V_per_m2": -4.33, "asymmetry": 0.0, "isotope": "73Ge", "quadrupole_coupling_size_MHz": 20.5, "highest_NQR_line_MHz": 3.42}}}, "ground_state": {"method": "r²SCAN", "program": "dft", "energy_above_hull_meV_per_atom": 33, "magnetic_order": "none"}, "notes_on_the_results": {"notes": ["At Ba1, Ba2, Ge1, Ge2, Ge3 and Ge4, a coarser mesh of k-points may change the gradient by up to a quarter, or by 0.04 × 10²¹ V/m² where it is small."]}, "run_times": {"this_property": ["r²SCAN single point with electric field gradients (12 atoms, 784 k-points): 24 s on 16 vCPUs (AMD EPYC).", "r²SCAN single point with electric field gradients (12 atoms, 363 k-points): 36 s on 4 vCPUs (AMD EPYC).", "Together these used 8.8 vCPU-minutes."]}}